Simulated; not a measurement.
{"formula": "Ba2YUS6", "space_group": "P2_1/c", "property": "relaxed structure and formation energy", "method": {"name": "r²SCAN+rVV10", "program": "dft", "known_error": "On compounds of Pa to Cm in our tests, with or without rVV10, it missed over 50 measured formation enthalpies by 0.07 to 0.08 eV per atom and 147 volumes by 2.2% on average. Its competing phases and elements may have used any of our builds. Put on one zero, their energies agreed within 0.13 meV per atom in nine of ten, but about one magnetic run in fifty ended in another state."}, "notes": ["A learned potential took the relaxation's first steps, and DFT finished it. No distortion of lower symmetry was looked for, except any that an order of spins or orbitals brings, so the crystal may be unstable against one.", "The values with spin–orbit coupling rest on a further run, with no atom moved and the spins started along c. All the others leave it out. With Pa to Cm we haven't tested the coupling's effect on the formation energy against measurement, and it can differ much between functionals and between programs.", "The hull is built from a list of measured and predicted phases of these elements, in the same method. Most of those were relaxed by a learned potential and then loosely by DFT, which in a few left the potential's cell as it was.", "In our tests the cohesive energies of 22 transition metals missed by 0.4 eV per atom on average, and a compound carries its elements' errors in proportion.", "In our tests the cohesive energies of Th to Cm missed by up to 1 eV per atom.", "A label such as S1 counts that element's sites, in the structure's order.", "The formation energy is relative to bcc Ba, hcp Y (ferromagnetic in r²SCAN+rVV10, unlike the real metal; the moments lower that metal by about 40 meV per Y atom), α-U and orthorhombic S₈.", "Our list of phases has no other structure of this formula, so none was compared.", "A partly filled 5f shell has several states in r²SCAN, and a calculation can end in one that is up to 0.1 eV per atom above the lowest, with another gap and another ranking of the magnetic orders.", "The moments on uranium are the spins alone, without the orbital moment, which opposes the spin and is usually as large or larger. The real moments on uranium, and their order, may be quite different, or they may vanish.", "Uranium has no stable isotope, so this crystal is radioactive.", "Its gap is called direct or indirect in the zone of the magnetic cell, which is twice as large as the crystal's primitive cell and folds its bands. r²SCAN puts the filled 5f levels of uranium too high and the empty ones too low, so the real gap may be much wider than r²SCAN's.", "With spin–orbit coupling a gap in r²SCAN+rVV10 is usually too narrow, so it needn't be nearer the real one than the gap without.", "r²SCAN+rVV10 can choose the wrong magnetic order, or give one to a crystal that really has none."], "caution": "Some of these results are doubtful; see the notes after them.", "structure": {"cell": {"a": 7.168, "b": 7.399, "c": 12.529, "beta": 124.9}, "sites": [["Ba", "4e", 0.2658, 0.0605, 0.7498], ["Y", "2a", 0, 0, 0], ["U", "2d", 0.5, 0, 0.5], ["S", "4e", 0.1704, 0.0169, 0.2546], ["S", "4e", 0.2501, 0.6988, 0.0432], ["S", "4e", 0.3473, 0.2086, 0.0446]], "relaxed_in": "r²SCAN+rVV10", "before_relaxation": {"source": "a calculated one from the Alexandria database", "space_group": "P2_1/c", "cell": {"a": 7.223, "b": 7.468, "c": 12.621, "beta": 124.88}, "sites": [["Ba", "4e", 0.2653, 0.0594, 0.7495], ["Y", "2a", 0, 0, 0], ["U", "2d", 0.5, 0, 0.5], ["S", "4e", 0.173, 0.0185, 0.2552], ["S", "4e", 0.2525, 0.7005, 0.0426], ["S", "4e", 0.3453, 0.2111, 0.0442]]}}, "values": {"formation_energy_eV_per_atom": -2.234, "energy_above_hull_meV_per_atom": 0, "cohesive_energy_eV_per_atom": 5.56, "band_gap_eV": 1.4, "gap_is_direct": true, "least_direct_gap_eV": 1.4, "density_g_per_cm3": 4.84, "volume_Å3_per_atom": 27.25, "magnetic_order": "antiferromagnetic", "kind_of_order_is_decided_in_this_method": true, "net_moment_μB_per_formula_unit": 0.0, "formation_energy_with_spin_orbit_eV_per_atom": -2.244, "band_gap_with_spin_orbit_eV": 1.19, "dimensions_of_bonding": 3, "is_polar": false, "nearest_neighbours_Å": {"U–S": 2.6, "Y–S": 2.69, "Ba–S": 3.15}, "neighbours": {"Ba": "8 S at 3.15 to 3.57 Å [1 more S at 4.11 Å]", "Y": "6 S (2 at 2.69, 2 at 2.70 and 2 at 2.71 Å) [YS₆ octahedron]", "U": "6 S (4 at 2.60 and 2 at 2.62 Å) [US₆ octahedron]", "S1": "1 U at 2.60 Å, 1 Y at 2.69 Å and 2 Ba at 3.15 and 3.21 Å", "S2": "1 U at 2.60 Å, 1 Y at 2.71 Å and 3 Ba (1 at 3.17, 1 at 3.41 and 1 at 3.56 Å)", "S3": "1 U at 2.62 Å, 1 Y at 2.70 Å and 3 Ba (1 at 3.18, 1 at 3.40 and 1 at 3.57 Å)"}, "lowest_mixture_of_other_formulas": [{"formula": "BaY2S4", "space_group": "Pnma", "share_of_atoms": 0.35, "formation_energy_eV_per_atom": -2.511, "structure_is_from": "the Materials Project"}, {"formula": "Ba2US4", "space_group": "Pbam", "share_of_atoms": 0.292, "formation_energy_eV_per_atom": -2.22, "structure_is_from": "Alexandria"}, {"formula": "Ba2US6", "space_group": "P4_2/nmc", "share_of_atoms": 0.225, "formation_energy_eV_per_atom": -1.781, "structure_is_from": "the Materials Project"}, {"formula": "BaU2S5", "space_group": "P2_1/c", "share_of_atoms": 0.133, "formation_energy_eV_per_atom": -2.038, "structure_is_from": "the Materials Project"}], "energy_above_that_mixture_meV_per_atom": -35}, "notes_on_the_results": {"notes": ["Through its 8 S, Ba shares faces with 1 Y and 1 U, edges with 4 Ba, 2 Y and 2 U, and corners with 6 Ba, 1 Y and 1 U. Through its 6 S, Y shares faces with 2 Ba, edges with 4 Ba, and corners with 2 Ba and 6 U. Through its 6 S, U shares faces with 2 Ba, edges with 4 Ba, and corners with 2 Ba and 6 Y.", "The relaxed crystal is itself among the listed phases, one from Alexandria.", "The spins lie 7.2 Å or more apart and hardly couple, so they would be paramagnetic at all but the lowest temperatures.", "Its band edges weren't searched for again with spin–orbit coupling, so its gap with that may be too wide."]}, "run_times": {"relaxation_and_ground_state": ["The learned potential PET-OMat, first guess at the structure, which DFT may not use (20 atoms): 11 s on 4 vCPUs (AMD EPYC).", "r²SCAN+rVV10 single point, 14 runs (spin-polarised): from 7 s (20 atoms, 24 k-points, light settings) to 65 s (40 atoms, 36 k-points) on 16 vCPUs, summing to 6.2 min.", "r²SCAN+rVV10 single point (20 atoms, 24 k-points, light settings): 19 s on 4 vCPUs (Intel Xeon).", "r²SCAN+rVV10 relaxation (20 atoms, 24 k-points, spin-polarised, 5 steps): 93 s on 16 vCPUs (AMD EPYC).", "r²SCAN+rVV10 single point with band energies, 3 runs (40 atoms, spin-polarised): from 37 s (9 k-points, bands at 14 k-points) to 4.3 min (36 k-points, bands at 57 k-points) on 16 vCPUs (Intel Xeon), summing to 7.2 min.", "r²SCAN+rVV10+SOC single point with band energies (40 atoms, 9 k-points, bands at 14 k-points): 2.4 min on 16 vCPUs (Intel Xeon).", "Together these used 4.7 vCPU-hours."]}}